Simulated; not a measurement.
{"formula": "AgSbCl6", "space_group": "C2/m", "property": "electric field gradients and quadrupole couplings", "method": {"name": "r²SCAN+rVV10", "program": "dft", "known_error": "In our tests on 74 crystals, 83 quadrupole couplings of various elements lay typically 10% from the measured ones, and within 25% four times in five, though small ones can be far off."}, "notes": ["The gradients are for atoms at rest. Vzz is the tensor's principal value of largest size. A coupling is the size of eQVzz/h, for the isotope's tabulated quadrupole moment Q (Stone, IAEA, INDC(NDS)-0833, 2021). A site's number counts its element's sites in the structure's order.", "Spin–orbit coupling is left out, which can move the gradients at and beside Sb. In our tests it moved some heavy elements' by next to nothing, and Bi's in Bi₂Se₃ by over half.", "The remaining notes are on the crystal's structure and ground state.", "r²SCAN+rVV10 puts Cu's and Ag's filled d levels too high, so such a compound's gap is typically 1 to 2 eV too narrow, and can close."], "structure": {"cell": {"a": 6.429, "b": 10.663, "c": 6.267, "beta": 107.64}, "sites": [["Ag", "2a", 0, 0, 0], ["Sb", "2d", 0, 0.5, 0.5], ["Cl", "4i", 0.2593, 0, 0.7245], ["Cl", "8j", 0.2184, 0.3396, 0.7372]], "relaxed_in": "r²SCAN+rVV10", "starting_structure": "a calculated one from the Open Quantum Materials Database"}, "values": {"sites": {"Ag": {"Vzz_1e21_V_per_m2": 9.01, "asymmetry": 0.33}, "Sb": {"Vzz_1e21_V_per_m2": -2.73, "asymmetry": 0.55, "isotope": "121Sb", "quadrupole_coupling_size_MHz": 35.9, "highest_NQR_line_MHz": 10.2}, "Cl1": {"Vzz_1e21_V_per_m2": 28.4, "asymmetry": 0.01, "Vzz_axis": "towards a neighbouring Sb", "isotope": "35Cl", "quadrupole_coupling_size_MHz": 56.1, "highest_NQR_line_MHz": 28.1}, "Cl2": {"Vzz_1e21_V_per_m2": 22.3, "asymmetry": 0.4, "Vzz_axis": "towards a neighbouring Sb", "isotope": "35Cl", "quadrupole_coupling_size_MHz": 44.1, "highest_NQR_line_MHz": 22.6}}}, "ground_state": {"method": "r²SCAN+rVV10", "program": "dft", "energy_above_hull_meV_per_atom": 17, "magnetic_order": "none"}, "notes_on_the_results": {"notes": ["By Löwdin's projections, Cl1's p orbital along the axis of Vzz holds 1.50 electrons, and the two across it 1.96 each on average; Cl2's p orbital along the axis of Vzz holds 1.53 electrons, and the two across it 1.92 each on average. These counts move charge from anions to cations, so they compare only between sites with like neighbours, and to about 0.03 electron. In our tests such counts followed large changes of a gradient, but not always those of about 10%.", "The remaining notes are on the crystal's structure and ground state.", "The crystal lies 17 meV per atom above another structure of this formula, one built by analogy with a form of NaSbCl₆, in space group P4_2/m."]}, "run_times": {"this_property": ["r²SCAN+rVV10 single point with electric field gradients (8 atoms, 192 k-points): 23 s on 4 vCPUs (Intel Xeon).", "r²SCAN+rVV10 single point (8 atoms, 192 k-points): 22 s on 4 vCPUs (Intel Xeon).", "Together these used 3.0 vCPU-minutes."]}}